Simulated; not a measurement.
{"formula": "Ir2SnGe", "space_group": "P2_1/c", "property": "electric field gradients and quadrupole couplings", "method": {"name": "r²SCAN", "program": "dft", "known_error": "These runs use's own PAW data, which differ from the ground state's."}, "notes": ["The gradients are for atoms at rest. Vzz is the tensor's principal value of largest size. A coupling is the size of eQVzz/h, for the isotope's tabulated quadrupole moment Q (Stone, IAEA, INDC(NDS)-0833, 2021). A site's number counts its element's sites in the structure's order.", "Spin–orbit coupling is left out, which can move the gradients at and beside Ir and Sn. In our tests it moved some heavy elements' by next to nothing, and Bi's in Bi₂Se₃ by over half."], "caution": "Some of these results are doubtful; see the notes after them.", "values": {"sites": {"Ir1": {"Vzz_1e21_V_per_m2": -18.3, "asymmetry": 0.64, "Vzz_axis": "along c", "isotope": "191Ir", "quadrupole_coupling_size_MHz": 362, "highest_NQR_line_MHz": 193}, "Ir2": {"Vzz_1e21_V_per_m2": -22.5, "asymmetry": 0.28, "Vzz_axis": "along c", "isotope": "191Ir", "quadrupole_coupling_size_MHz": 443, "highest_NQR_line_MHz": 225}, "Sn": {"Vzz_1e21_V_per_m2": 10.0, "asymmetry": 0.95}, "Ge": {"Vzz_1e21_V_per_m2": -6.31, "asymmetry": 0.78, "isotope": "73Ge", "quadrupole_coupling_size_MHz": 29.9, "highest_NQR_line_MHz": 4.73}}}, "structure": {"cell": {"a": 7.376, "b": 6.571, "c": 5.679, "beta": 90.1}, "sites": [["Ir", "4e", 0.0969, 0.2158, 0.006], ["Ir", "4e", 0.3362, 0.7238, 0.4927], ["Sn", "4e", 0.3801, 0.098, 0.2841], ["Ge", "4e", 0.1199, 0.5572, 0.2025]], "relaxed_in": "r²SCAN", "starting_structure": "a guess, made by putting other elements into another crystal's structure, and relaxing or resizing it with learned potentials"}, "ground_state": {"method": "r²SCAN", "program": "dft", "energy_above_hull_meV_per_atom": 0, "magnetic_order": "none"}, "notes_on_the_results": {"notes": ["By Löwdin's projections in the DFT code, Ir1's d orbitals hold 8.14 electrons, and dxy + dx²−y² − (dxz + dyz)/2 − dz² is +0.09, with z along the axis of Vzz; Ir2's d orbitals hold 8.19 electrons, and dxy + dx²−y² − (dxz + dyz)/2 − dz² is +0.13, with z along the axis of Vzz. These counts move charge from anions to cations, so they compare only between sites with like neighbours, and to about 0.03 electron. A positive imbalance makes Vzz more positive, but uneven p orbitals, which aren't counted, often outweigh it.", "The gradient at Ir1 and Ir2 is less sure than the known error says.", "At Sn and Ge, a coarser mesh of k-points may change the gradient by up to a quarter, or by 0.04 × 10²¹ V/m² where it is small.", "Where the asymmetry is near 1, Vzz's sign and axis say little.", "The remaining notes are on the crystal's structure and ground state.", "Learned potentials relaxed some other structures of this formula and put them higher, and DFT didn't calculate them, so one may still be lower."]}, "run_times": {"this_property": ["r²SCAN single point with electric field gradients (16 atoms, 672 k-points): 56 s on 16 vCPUs (Intel Xeon).", "r²SCAN single point with electric field gradients on a coarser k-mesh as a check (16 atoms, 336 k-points): 2.6 min on 4 vCPUs (Intel Xeon).", "r²SCAN single point (16 atoms, 336 k-points): 48 s on 16 vCPUs (Intel Xeon).", "Together these used 38 vCPU-minutes."]}}